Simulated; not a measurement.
{"formula": "Sr5Br8Cl2", "space_group": "P4/n", "property": "Bader charges", "method": {"name": "r²SCAN+rVV10, with Bader's analysis of the density", "program": "our DFT code", "known_error": "In our tests on over 100 crystals, our DFT code's and VASP's mean charges of an element differed by 0.01 e in the median, and by about 0.3 e at most, in perchlorates, where our DFT code's match a calculation with all the electrons."}, "notes": ["A Bader charge is not an oxidation state: in a salt it's usually smaller, and in an alloy it also counts how the atoms share the space.", "Our own script averages the atoms' charges, and gives any maximum of the density on a bond between two like atoms of a non-metal or metalloid to those atoms.", "The remaining notes are on the crystal's structure and ground state.", "The gap of a halide in r²SCAN+rVV10 is typically 25 to 35% too narrow, by our tests."], "structure": {"origin_choice": 2, "cell": {"a": 11.449, "c": 6.93}, "sites": [["Sr", "2c", 0.25, 0.25, 0.1331], ["Sr", "8g", 0.0966, 0.6053, 0.2496], ["Br", "8g", 0.0366, 0.3403, 0.3711], ["Br", "8g", 0.0397, 0.1606, 0.8859], ["Cl", "2a", 0.25, 0.75, 0], ["Cl", "2b", 0.25, 0.75, 0.5]], "relaxed_in": "r²SCAN+rVV10", "starting_structure": "a calculated one from the Materials Project"}, "values": {"mean_charges_e": {"Sr": 1.61, "Br": -0.8, "Cl": -0.83}, "mean_basin_volumes_Å3": {"Sr": 19.0, "Br": 37.2, "Cl": 29.2}}, "ground_state": {"method": "r²SCAN+rVV10", "program": "our DFT code", "energy_above_hull_meV_per_atom": 0, "magnetic_order": "none"}, "run_times": {"this_property": ["Our DFT code, r²SCAN+rVV10 single point with Bader charges (30 atoms, 54 k-points): 20 s on 16 vCPUs (AMD EPYC)."]}}